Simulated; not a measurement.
{"material": "amorphous SiO₂/largely crystalline HfO₂ with an oxide layer of 75% Ti and 25% Ce", "family": "dipole layers between amorphous silica and largely crystalline hafnia", "design": {"dopant": "Ti", "codopant": "Ce", "share": 25}, "added_cations_1e14_per_cm2": {"Ce": 1.81, "Ti": 5.44}, "method": "Learned potentials made this structure. NEP89 quenched the two films, and PET-MAD relaxed them, and then, with every mass set to 25 u, melted the middle of the stack at 5000 K, held it at 3200 K for 4.5 ps, cooled it to 1400 K in 9 ps and then to 100 K, and relaxed it. r²SCAN at 500 eV (PAW, Γ point, dipole correction) then relaxed it for up to 12 steps, towards 0.12 eV/Å. Atoms tagged 0 stayed where the potentials put them, and those tagged 2 moved as one body. The undoped stacks' and crystalline oxides' values were calculated beforehand in the DFT code, with the same PAW files. A threshold shift is the vacuum step of a blank, which is the same stack with a layer of HfO₂, less this stack's.", "check_against_measurements": "This method missed its check: for six elements, differences between mean shifts were 0.32 V off, where 0.25 was allowed and predicting no change gives 0.44. That supports a large change's direction, and not its size. The other quantities are unchecked. No measured shift was compared for Ce. Measured with Ti alone, in other stacks: about +0.25 V for 1 nm of its oxide (Maeng et al., Applied Physics Letters 96, 082905, 2010).", "limits": "There is no silicon channel, gate metal or fixed charge, and the layer was put at the interface by hand. The potentials have no explicit long-range electrostatics. PET-MAD's energies favour large dipoles more than r²SCAN's do, so it probably exaggerates differences between layers. The slab's free faces can set its gap. The melt's height is fixed by an assumed volume for each oxide, which the added thickness mostly repeats.", "note": "This is one small glass. Its step scatters from glass to glass by 0.6 to 1.2 V, depending on the layer, so only the mean of many is a prediction. A state's shares are as the DFT code divides it among the atoms, and another division would give other shares.", "zero_of_the_shifts": "The blank only adds HfO₂ to HfO₂, which should shift nothing, yet its vacuum step lies 0.26 ± 0.05 V from that of the stack with no layer, for an unknown cause. So the zero of these shifts is unsure by about that much, and those from the blank were mostly more negative than the measured ones.", "threshold_shift_of_all_cells_V": {"mean": -0.278, "standard_error": 0.061, "cells": 122, "mean_from_the_stack_with_no_layer": -0.015}, "r2SCAN": {"vacuum_step_hafnia_less_silica_eV": -1.184, "slab_gap_eV": 2.035, "highest_filled_state_shares": {"O": 0.95, "Si": 0.0, "Hf": 0.04, "Ce": 0.0, "Ti": 0.0}, "lowest_empty_state_shares": {"O": 0.06, "Si": 0.0, "Hf": 0.0, "Ce": 0.93, "Ti": 0.01}, "threshold_shift_V": -0.476, "largest_force_left_eV_per_angstrom": 0.22, "dopants": {"Ce": {"effective_coordination_number": 4.61, "oxygen_bond_angstrom": 2.17, "share_of_its_oxygens_on_Si": 0.2, "share_of_its_oxygens_on_Hf": 0.7}, "Ti": {"effective_coordination_number": 4.61, "oxygen_bond_angstrom": 1.887, "share_of_its_oxygens_on_Si": 0.31, "share_of_its_oxygens_on_Hf": 0.65}}, "Si_O_Si_bridges": 41, "oxygens_on_one_Si": 14, "O_O_bonds": 0}, "structure_from_the_learned_potentials": {"cell_angstrom": [10.5, 10.5, 29.0], "elements": "O O O O O O Si O O O O Si O Si O O O O O O Si Si O O O Si O O Si Si O O Si O O O Si Si O O O Si O Si O Si O O O O O Si Si Si O O Si Si O Si O Si O Si O O O Si O O O Si O Hf Hf O O Hf O Hf Hf O O Hf O O Hf O O O O O Hf Hf Hf O O O O O O Hf O Hf O O O Hf O Hf O Hf Hf Hf O O Hf O O O O O O Hf O O O O O O O O Hf O O O Hf Hf O O Hf Hf O O O Ce O O Ti Ti O O O O O Ti Ce O O O O O O Ti O O Ti Ti", "tags": "011100101001001010101011100101000010110010110100011001110010010011011101122211221122222221111111222122221222111221111121211112221121122121222111111111111111111111111111", "positions_angstrom": [[5.513, 0.102, 5.588], [9.407, 0.8, 9.832], [9.076, 3.871, 11.132], [1.467, 4.36, 13.395], [1.048, 9.253, 6.351], [4.401, 6.578, 8.476], [4.268, 4.002, 9.7], [0.268, 1.223, 5.547], [5.912, 9.344, 12.629], [9.171, 1.807, 7.533], [7.974, 6.078, 5.418], [3.835, 0.296, 16.656], [6.774, 4.021, 6.397], [9.333, 6.546, 8.16], [1.731, 1.321, 13.608], [2.059, 8.61, 8.665], [0.007, 8.985, 10.201], [5.366, 3.629, 8.478], [9.428, 6.294, 9.751], [2.837, 3.448, 9.038], [5.203, 7.684, 9.434], [8.251, 4.642, 6.197], [9.505, 1.653, 16.074], [4.398, 7.097, 18.166], [2.197, 6.983, 19.523], [6.03, 10.327, 8.602], [4.247, 4.987, 6.434], [6.297, 10.429, 10.188], [10.263, 1.562, 8.685], [1.622, 8.771, 10.251], [8.074, 7.434, 7.605], [4.642, 2.486, 6.179], [9.298, 1.867, 5.913], [9.106, 3.44, 5.475], [10.361, 0.442, 12.108], [2.879, 0.58, 6.087], [6.705, 9.205, 11.231], [3.272, 6.744, 11.294], [4.71, 0.629, 8.061], [7.489, 8.835, 5.492], [6.74, 2.167, 12.322], [4.408, 0.924, 6.471], [1.781, 7.339, 10.994], [1.48, 0.852, 12.053], [7.22, 0.104, 7.548], [5.44, 3.087, 12.496], [5.75, 8.758, 8.365], [9.016, 5.047, 7.586], [2.831, 7.26, 6.531], [1.721, 2.21, 11.165], [2.114, 10.078, 11.197], [1.318, 0.357, 6.467], [1.547, 7.996, 7.257], [1.516, 3.391, 10.032], [3.486, 6.724, 12.884], [3.783, 5.38, 10.542], [7.268, 7.373, 6.172], [4.265, 6.544, 6.854], [8.28, 9.486, 11.52], [5.257, 3.793, 6.866], [1.049, 0.831, 8.004], [5.417, 4.634, 15.054], [5.643, 7.14, 6.212], [7.098, 10.354, 5.936], [4.941, 3.279, 10.966], [4.075, 7.993, 10.554], [0.276, 7.023, 7.54], [9.609, 10.098, 10.894], [5.856, 4.359, 13.485], [0.276, 2.99, 9.116], [8.124, 0.929, 5.275], [9.922, 5.25, 10.913], [5.592, 3.352, 16.023], [0.533, 1.788, 23.295], [0.534, 7.042, 23.293], [5.786, 2.941, 23.716], [4.223, 9.685, 17.831], [4.168, 0.607, 19.605], [9.287, 8.192, 23.718], [9.284, 9.627, 22.189], [0.583, 0.482, 19.543], [9.317, 8.344, 16.331], [2.278, 8.19, 23.719], [7.533, 7.044, 23.298], [7.533, 0.538, 21.708], [4.033, 0.538, 21.706], [2.284, 4.376, 22.196], [5.784, 8.192, 23.725], [9.284, 5.75, 23.666], [5.836, 9.961, 20.064], [6.783, 8.984, 15.654], [4.334, 7.873, 15.298], [2.317, 3.048, 18.201], [8.613, 10.245, 15.893], [7.48, 0.678, 19.476], [0.651, 4.218, 18.094], [7.537, 3.264, 21.902], [4.033, 5.789, 21.711], [0.536, 5.781, 21.713], [3.756, 4.957, 14.976], [0.535, 3.255, 21.904], [4.033, 7.04, 23.297], [5.78, 0.5, 23.663], [2.282, 9.625, 22.188], [3.951, 1.614, 17.628], [0.533, 8.505, 21.895], [2.286, 5.748, 23.668], [5.785, 4.381, 22.192], [5.779, 5.077, 20.11], [2.495, 8.424, 18.185], [8.073, 10.019, 17.873], [5.783, 9.629, 22.194], [9.287, 4.379, 22.195], [7.64, 5.762, 19.596], [0.785, 1.522, 17.785], [6.166, 5.891, 15.726], [5.816, 7.496, 16.757], [7.539, 0.505, 14.321], [2.281, 2.937, 23.724], [1.131, 6.883, 14.345], [4.034, 3.263, 21.907], [2.089, 7.373, 16.517], [2.245, 4.508, 20.037], [3.916, 5.674, 19.542], [9.887, 5.597, 15.6], [9.282, 0.498, 23.662], [4.034, 8.512, 21.908], [0.533, 0.531, 21.71], [9.372, 3.729, 13.943], [9.293, 1.75, 19.468], [7.532, 5.79, 21.714], [4.077, 4.142, 18.216], [9.207, 8.368, 18.51], [9.284, 2.94, 23.721], [5.782, 5.75, 23.666], [10.48, 6.778, 17.913], [7.534, 1.794, 23.291], [0.474, 5.726, 19.565], [7.533, 8.512, 21.907], [2.282, 0.495, 23.66], [4.032, 1.79, 23.292], [2.684, 3.132, 14.206], [9.258, 7.03, 20.02], [9.246, 9.814, 20.085], [0.591, 9.326, 18.321], [9.27, 3.068, 17.757], [2.029, 2.686, 15.988], [5.709, 2.006, 19.549], [10.494, 5.323, 13.841], [3.048, 6.793, 14.694], [7.295, 4.353, 18.089], [4.736, 0.37, 15.338], [7.32, 7.272, 18.225], [10.476, 10.168, 15.07], [9.831, 6.057, 12.32], [6.038, 10.019, 14.344], [8.754, 2.386, 12.674], [2.458, 9.785, 19.97], [7.258, 1.861, 17.668], [1.002, 4.798, 10.632], [4.244, 2.38, 13.287], [2.312, 10.372, 16.34], [6.51, 7.744, 10.48], [0.872, 0.998, 15.818], [9.257, 4.515, 19.977], [2.353, 1.79, 19.747], [5.912, 3.127, 17.875], [0.198, 7.13, 16.067]]}, "structure_after_r2SCAN": {"cell_angstrom": [10.5, 10.5, 29.0], "elements": "O O O O O O Si O O O O Si O Si O O O O O O Si Si O O O Si O O Si Si O O Si O O O Si Si O O O Si O Si O Si O O O O O Si Si Si O O Si Si O Si O Si O Si O O O Si O O O Si O Hf Hf O O Hf O Hf Hf O O Hf O O Hf O O O O O Hf Hf Hf O O O O O O Hf O Hf O O O Hf O Hf O Hf Hf Hf O O Hf O O O O O O Hf O O O O O O O O Hf O O O Hf Hf O O Hf Hf O O O Ce O O Ti Ti O O O O O Ti Ce O O O O O O Ti O O Ti Ti", "tags": "011100101001001010101011100101000010110010110100011001110010010011011101122211221122222221111111222122221222111221111121211112221121122121222111111111111111111111111111", "positions_angstrom": [[5.513, 0.102, 5.588], [9.464, 0.728, 9.815], [8.938, 3.906, 11.042], [2.204, 4.356, 13.271], [1.048, 9.253, 6.351], [4.401, 6.578, 8.476], [4.296, 3.94, 9.703], [0.268, 1.223, 5.547], [6.075, 9.085, 12.545], [9.171, 1.807, 7.533], [7.974, 6.078, 5.418], [4.333, -0.178, 16.424], [6.774, 4.021, 6.397], [9.333, 6.546, 8.16], [2.008, 1.099, 13.527], [2.059, 8.61, 8.665], [0.098, 8.89, 10.244], [5.366, 3.629, 8.478], [9.47, 6.298, 9.748], [2.837, 3.448, 9.038], [5.264, 7.644, 9.396], [8.251, 4.642, 6.197], [10.061, 1.224, 15.808], [4.976, 6.606, 17.96], [2.762, 6.429, 19.24], [6.03, 10.327, 8.602], [4.247, 4.987, 6.434], [6.339, 10.336, 10.178], [10.263, 1.562, 8.685], [1.708, 8.684, 10.261], [8.074, 7.434, 7.605], [4.642, 2.486, 6.179], [9.298, 1.867, 5.913], [9.106, 3.44, 5.475], [10.462, 0.39, 12.077], [2.879, 0.58, 6.087], [6.82, 9.07, 11.125], [3.434, 6.698, 11.269], [4.71, 0.629, 8.061], [7.489, 8.835, 5.492], [6.953, 1.741, 11.917], [4.408, 0.924, 6.471], [1.922, 7.26, 11.019], [1.589, 0.747, 11.992], [7.22, 0.104, 7.548], [5.738, 2.717, 12.292], [5.75, 8.758, 8.365], [9.016, 5.047, 7.586], [2.831, 7.26, 6.531], [1.804, 2.132, 11.144], [2.229, 9.998, 11.146], [1.318, 0.357, 6.467], [1.547, 7.996, 7.257], [1.541, 3.342, 10.055], [3.864, 6.613, 12.797], [3.881, 5.324, 10.505], [7.268, 7.373, 6.172], [4.265, 6.544, 6.854], [8.38, 9.369, 11.436], [5.257, 3.793, 6.866], [1.049, 0.831, 8.004], [6.001, 4.213, 14.893], [5.643, 7.14, 6.212], [7.098, 10.354, 5.936], [5.006, 3.174, 10.935], [4.176, 7.983, 10.537], [0.276, 7.023, 7.54], [9.704, 10.034, 10.876], [6.477, 3.829, 13.329], [0.273, 2.972, 9.161], [8.124, 0.929, 5.275], [9.887, 5.211, 10.894], [6.249, 2.939, 15.856], [1.137, 1.21, 23.01], [1.138, 6.465, 23.008], [6.39, 2.364, 23.431], [4.823, 9.162, 17.508], [4.765, 0.071, 19.338], [9.892, 7.615, 23.433], [9.889, 9.05, 21.904], [1.167, -0.066, 19.27], [9.779, 7.894, 16.09], [2.883, 7.613, 23.434], [8.137, 6.467, 23.013], [8.137, -0.039, 21.423], [4.637, -0.039, 21.421], [2.888, 3.8, 21.911], [6.388, 7.615, 23.44], [9.888, 5.173, 23.381], [6.435, 9.423, 19.77], [7.272, 8.63, 15.428], [4.806, 7.398, 15.209], [2.894, 2.525, 17.997], [9.136, 9.835, 15.649], [8.059, 0.191, 19.242], [1.24, 3.731, 17.842], [8.141, 2.687, 21.616], [4.638, 5.212, 21.426], [1.141, 5.204, 21.428], [4.369, 4.546, 14.793], [1.139, 2.678, 21.619], [4.637, 6.463, 23.012], [6.385, -0.077, 23.378], [2.887, 9.048, 21.903], [4.458, 1.094, 17.433], [1.138, 7.928, 21.61], [2.891, 5.171, 23.382], [6.389, 3.804, 21.907], [6.385, 4.457, 19.783], [3.102, 7.895, 17.943], [8.663, 9.582, 17.622], [6.387, 9.052, 21.909], [9.892, 3.802, 21.91], [8.239, 5.267, 19.336], [1.32, 1.023, 17.548], [6.755, 5.503, 15.5], [6.374, 7.107, 16.551], [8.021, 0.233, 14.149], [2.886, 2.36, 23.439], [1.544, 6.713, 14.129], [4.638, 2.686, 21.622], [2.576, 6.769, 16.326], [2.846, 3.958, 19.762], [4.506, 5.134, 19.275], [10.411, 5.176, 15.264], [9.887, -0.08, 23.377], [4.639, 7.935, 21.624], [1.137, -0.046, 21.425], [10.285, 3.313, 13.51], [9.9, 1.218, 19.284], [8.137, 5.214, 21.429], [4.658, 3.631, 17.942], [9.743, 7.867, 18.266], [9.888, 2.363, 23.436], [6.386, 5.173, 23.381], [10.928, 6.228, 17.645], [8.138, 1.217, 23.006], [1.051, 5.223, 19.291], [8.137, 7.935, 21.622], [2.886, -0.082, 23.375], [4.637, 1.213, 23.007], [3.106, 2.87, 14.08], [9.849, 6.517, 19.79], [9.832, 9.273, 19.816], [1.174, 8.761, 18.064], [9.878, 2.57, 17.589], [2.572, 2.296, 15.846], [6.282, 1.494, 19.308], [11.05, 5.142, 13.542], [3.508, 6.377, 14.584], [7.96, 3.928, 17.784], [5.21, 0.047, 15.116], [7.857, 6.818, 18.023], [11.005, 9.695, 14.852], [9.927, 5.945, 12.34], [6.524, 9.74, 14.18], [8.821, 2.395, 12.602], [3.086, 9.206, 19.671], [7.875, 1.444, 17.496], [0.983, 4.703, 10.727], [4.623, 2.028, 13.195], [2.827, 9.89, 16.087], [6.617, 7.618, 10.359], [1.391, 0.563, 15.536], [9.84, 3.983, 19.692], [2.913, 1.222, 19.525], [6.536, 2.739, 17.712], [0.667, 6.713, 15.833]]}, "run_times": ["melt and quench of 2 cells with the learned potential PET-MAD, 64 runs (168 atoms): 2,931 to 5,860 s each on 4 vCPUs (AMD EPYC).", "r²SCAN relaxation, 128 runs (168 atoms): 215 to 11,271 s each on 16 vCPUs (AMD EPYC, Intel Xeon).", "HSE06 single point, 4 runs (168 atoms): 455 to 694 s each on 16 vCPUs (AMD EPYC)."]}